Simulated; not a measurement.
{"property": "capture of carriers at a defect's level", "host": "bixbyite In₂O₃", "formula": "In2O3", "space_group": "Ia-3", "defect": "Ga on a site of In next to N on a site of O", "symbol": "Ga_In–N_O", "level": "(+2/+1)", "lies_on": "site 2 of In's 2 kinds (6 O at a mean 2.19 Å in the crystal)", "series": ["Capture at the levels of Ga_In–N_O in bixbyite In₂O₃", "Capture at the (+2/+1) level of Ga_In in bixbyite In₂O₃, alone and with a neighbouring defect", "Capture at the (+2/+1) level of N_O in bixbyite In₂O₃, alone and with a neighbouring defect"], "method": "Every value is calculated by DFT, and not measured, in our plane-wave PAW DFT code. Each is under its method's name: the screened hybrid HSE06; DD-r²SCAN, which is r²SCAN with a share of 1/ε∞ = 0.232 of unscreened exact exchange; the middle-range hybrid HISS; or plain r²SCAN, whose gap is too narrow. The cell has 160 sites, on r²SCAN's lattice, with one mean-value k-point and smooth cutoffs centred on 510 eV (HSE06 and HISS) and 540 eV (DD-r²SCAN and r²SCAN). Each charge's start came from a search of many sites, shapes and spins in r²SCAN and HSE06, on an earlier build. HSE06 relaxed those starts. To find two states that a downhill path joins, one charge's structure is then given the other charge and relaxed. Each method relaxed both states at those spins, and followed each along the line through the minima, with closed shells kept unpolarised. Lower electronic states were searched for at both minima's structures, and not at the other points. The points take a looser SCF tolerance than the default, which moved a test's energy by under 0.2 meV. Where the carrier leaves its orbital on the defect, the difference of the two curves is extended as a straight line. Levels have Kumagai and Oba's correction (Phys. Rev. B 89, 195205), and count from that method's own band edges. The ions beyond the cell are added, as a second vibration that a point charge displaces, to the relaxation energies, Huang–Rhys factors, light, barriers and cross-sections. Cross-sections follow Alkauskas, Yan and Van de Walle (Phys. Rev. B 90, 075202), on each method's anharmonic curves. All take HSE06's electron–phonon coupling with the bands within 26 meV of the edge, uncorrected for the cell's charge, and a point charge's Sommerfeld factor at HSE06's harmonic mean mass. That analysis is by our own code. There is no spin–orbit coupling, dispersion term, vibrational entropy or narrowing of the gap by vibrations.", "lab_check": {"result": "This kind missed most of the marks that were set before it was compared with measurements. Only its levels passed. The figures are HSE06's, mostly for Si, Ge and GaN, and no gate oxide or silicon nitride was checked.", "levels": "Passed in HSE06 and DD-r²SCAN, and missed in the other two. 55 of 57 were found, and missed by 0.13 eV on average (10% of the gap), and by up to 0.67. DD-r²SCAN's missed by 0.13, HISS's by 0.18 and r²SCAN's by 0.28. Differences within a host missed by 0.14 eV, which is 90% of their mean size, though those over 0.2 eV had the right sign in 93% of pairs. The only three in oxides (Ga₂O₃ and ZnO) were all about 0.4 eV too shallow (34 to 71% of their depth). HSE06's gaps of GaN and AlN are 8% too narrow, and the other hybrids' 5 to 16% too wide. Oxides' gaps may be further off.", "relaxation_energies": "Missed. 20 were too large by 0.17 eV on average (53% of the measured mean), as an offset and not a factor, and the other hybrids' were larger still. In GaN about 0.07 eV of that comes from how the measured ones are defined. Changes within a host were good to 28%, and those over 0.1 eV had the right sign in 96% of pairs. Ten phonon energies were 37% too low, largely as they leave out the ions beyond the cell.", "light": "Missed. All 16 energies were too low, by 0.45 eV on average (17%; DD-r²SCAN's missed by 12% and HISS's by 11%) and by up to 1.3 in ZnO, though changes over 0.2 eV within a host all had the right sign. Ten widths in GaN were within 11% on average, but their order was unreliable.", "cross_sections": "Missed badly. 30 of 44 got a value. The 16 that release under three times their relaxation energy were off by a median factor of 10, and by up to 10⁵. The other 14 were off by a median factor of about 6,000, and by up to 10¹⁰ or more, nearly all too low, as were all 7 at attractive centres.", "barriers": "Missed. The cross-sections' own had a value for only 11, which missed by 0.02 eV on average, or as much as their size. Of the 16 classical barriers on the curves, 8 were under 0.1 eV, and the rest were 0.12 to 2.3 eV. So a high barrier or a small cross-section here doesn't show that the real capture is slow."}, "known_error": "A random sample, of 69 levels of 25 defects, was repeated in HSE06 in a cell about twice as large, at one k-point. In gaps over 2 eV the levels moved by 0.3% of the gap on average, the relaxation energies by 1.5% of their mean and the barriers by 5% of theirs. In narrower gaps those were 1.3%, 7% and 27%, the last mostly in a few cases. Cross-sections typically moved under twofold, but at worst by over 10⁵ (in Ge). By the later, fuller set of those repeats, about one in nine distances between the minima, and one in seven Huang–Rhys factors, moved by 10% or more. Searching 26 crossings in all coordinates changed their barriers by about 20% of their mean, and lowered 5 by over 0.1 eV. In a small cell, VASP's HSE06 repeated 172 sums of the two relaxation energies to 0.3% of their mean in the wider gaps, and to 0.5% in the narrower. In one more it ended in another electronic state, and was 55% higher. A barrier that rests on an extended curve is rough. Searching 61 defects again, with three times the random moves, found a lower state at 7 of their 183 stable charges (4%).", "definitions": "Q is the mass-weighted distance along the straight line from the higher charge's minimum (x = 0) to the lower's (x = 1). A charge's relaxation energy is its energy at the other's structure above its own minimum. Its phonon energy is from the cell's curvature along Q about that minimum, and its Huang–Rhys factor counts the phonons in its relaxation. A barrier on the curves is the least classical energy at which the two states meet, with the carrier at its band's edge. Tunnelling or a crossing off the line can make a real activation energy far lower, and a repulsive centre's field adds to it. Marcus's is (released − λ)²/4λ, for the mean relaxation energy λ, where the two are within twofold. A capture is inverted if it releases more than the final charge's relaxation energy. Light's energies are vertical ones, between the level and that band's edge. They're given where they lie in the gap and both charges keep the carrier on the defect, and don't show that it glows. A width is at half height, for a Gaussian. It takes one vibration along the line for all those in the cell, and so is narrower than they would give wherever soft and stiff ones both take part. A cross-section is for direct capture by many phonons alone, into one final structure, and is the coefficient over √(3kT/m), with the density-of-states mass. It leaves out capture through excited or hydrogen-like states, other vibrations, Auger capture and light, so a real one can be far larger. The carrier is taken to be in its band, though many oxides trap holes by themselves. A host's atom between the sites, with an empty site beside it, has sometimes just swung aside by about 1 Å, with its bonds whole. A small v is a vacancy.", "notes_with_values_in_HSE06_unless_they_name_another_method": ["In this host HSE06 traps a hole with no defect, about 0.12 eV from its band's edge. So a defect binds one only by as much as its level is deeper than that.", "Some of these results are doubtful; see the notes after them."], "band_gap_eV": {"HSE06": 2.6, "DD-r²SCAN": 3.52, "HISS": 3.55, "r²SCAN": 1.67}, "level_above_valence_band_eV": {"HSE06": 1.93, "DD-r²SCAN": 2.5, "HISS": 2.57, "r²SCAN": 1.11}, "distance_between_the_minima_u½Å": {"HSE06": 4.33, "DD-r²SCAN": 4.44, "HISS": 4.6, "r²SCAN": 4.05}, "longest_move_of_an_atom_Å": {"HSE06": 0.38, "DD-r²SCAN": 0.4, "HISS": 0.4, "r²SCAN": 0.38}, "part_of_each_relaxation_energy_from_ions_beyond_the_cell_eV": 0.22, "states": [{"charge": 2, "net_spin_μB": 1, "structure_in_HSE06": "One Ga lies 0.43 Å from a 6-fold site of In, with 4 O at 1.91 to 2.05 Å and 1 N at 1.92 Å. One N lies between the sites, with 1 O at 1.35 Å, 1 Ga at 1.92 Å and 1 In at 2.55 Å. A 4-fold site of O is empty, 2.42 Å from the Ga and 1.22 Å from the N. Those two atoms are 1.92 Å apart.", "relaxation_energy_eV": {"HSE06": 1.42, "DD-r²SCAN": 1.51, "HISS": 1.59, "r²SCAN": 1.21}, "phonon_energy_meV": {"HSE06": 24, "DD-r²SCAN": 24, "HISS": 24, "r²SCAN": 24}, "Huang_Rhys_factor": {"HSE06": 53.0, "DD-r²SCAN": 57.0, "HISS": 61.0, "r²SCAN": 44.0}}, {"charge": 1, "net_spin_μB": 0, "structure_in_HSE06": "One Ga lies on a 6-fold site of In, with 1 N at 1.91 Å and 5 O at 1.95 to 2.40 Å. One N lies 0.92 Å from a 4-fold site of O, with 1 O at 1.51 Å, 1 Ga at 1.91 Å and 2 In at 2.37 to 2.39 Å. Those two atoms are 1.91 Å apart. Of the host's other atoms, these have drawn apart: In–O from 2.23 to 2.92 Å.", "relaxation_energy_eV": {"HSE06": 1.39, "DD-r²SCAN": 1.48, "HISS": 1.53, "r²SCAN": 1.18}, "phonon_energy_meV": {"HSE06": 27, "DD-r²SCAN": 27, "HISS": 27, "r²SCAN": 27}, "Huang_Rhys_factor": {"HSE06": 46.0, "DD-r²SCAN": 50.0, "HISS": 52.0, "r²SCAN": 38.0}}], "electron_capture": {"reaction": "Ga_In–N_O(+2) + e⁻ → Ga_In–N_O(+1)", "centre": "attractive", "energy_released_eV": {"HSE06": 0.68, "DD-r²SCAN": 1.02, "HISS": 0.97, "r²SCAN": 0.56}, "barrier_on_the_curves_eV": {"DD-r²SCAN": 0.04, "HISS": 0.06}, "Marcus's_barrier_eV": {"HSE06": 0.09, "DD-r²SCAN": 0.04, "HISS": 0.06, "r²SCAN": 0.08}, "absorbed_light_that_frees_the_carrier_eV": {"HSE06": 2.09, "DD-r²SCAN": 2.53, "HISS": 2.57}, "doubts_on_the_cross_section": "With the coupling at Ga_In–N_O(+2) instead, HSE06 gives 1e-18 cm², though that coupling may be another orbital's. An attractive centre often captures much faster through its hydrogen-like states.", "direct_multiphonon_cross_section_at_300_K_cm²": {"HSE06": 1.2e-16, "DD-r²SCAN": 2e-15, "HISS": 1.1e-15, "r²SCAN": 9.5e-17}, "its_range_among_the_hybrids_in_decades": 1.2, "in_HSE06": {"coupling_eV_per_u½Å": 0.006, "coupling_taken_at": "Ga_In–N_O(+1)", "Sommerfeld_factor_at_300_K": 14.0, "coefficient_at_300_K_cm³_per_s": 3e-09, "cross_section_cm²": {"150 K": 2.3e-17, "450 K": 2.2e-16}, "its_activation_energy_near_300_K_eV": 0.05}}, "hole_capture": {"reaction": "Ga_In–N_O(+1) + h⁺ → Ga_In–N_O(+2)", "centre": "repulsive", "energy_released_eV": {"HSE06": 1.93, "DD-r²SCAN": 2.5, "HISS": 2.57, "r²SCAN": 1.11}, "barrier_on_the_curves_eV": {"HSE06": 0.07, "r²SCAN": 0.0}, "Marcus's_barrier_eV": {"HSE06": 0.05, "DD-r²SCAN": 0.17, "HISS": 0.16, "r²SCAN": 0.0}, "emitted_light_eV": {"HSE06": 0.51, "DD-r²SCAN": 0.99, "HISS": 0.98}, "its_width_at_0_K_eV": {"DD-r²SCAN": 0.48, "HISS": 0.49}, "doubts_on_the_cross_section": "In HSE06 the curves cross close to the minimum at which the coupling was taken, where a coupling that is linear in the move vanishes, so the cross-section may be off tenfold or more, mostly by being too small. A point charge overstates the repulsion of so heavy or weakly screened a carrier.", "direct_multiphonon_cross_section_at_300_K_cm²": {"HSE06": 4.2e-23, "DD-r²SCAN": "under 1e-24", "HISS": 1.5e-24}, "in_HSE06": {"coupling_eV_per_u½Å": 0.0064, "coupling_taken_at": "Ga_In–N_O(+1)", "Sommerfeld_factor_at_300_K": 3.1e-06, "coefficient_at_300_K_cm³_per_s": 2.2e-16, "cross_section_cm²": {"150 K": "under 1e-24", "450 K": 4.2e-22}, "its_activation_energy_near_300_K_eV": 0.16}}, "agreement_between_methods": {"the_level_lies": {"in the gap's upper half": "HSE06, DD-r²SCAN, HISS and r²SCAN"}, "the_lower_barrier_on_the_curves_is": {"neither, within 0.05 eV or both too high": "HSE06", "the electron's": "DD-r²SCAN and HISS", "the hole's": "r²SCAN"}, "the_electron's_capture_is": {"not inverted": "HSE06, DD-r²SCAN, HISS and r²SCAN"}, "the_hole's_capture_is": {"inverted": "HSE06, DD-r²SCAN and HISS", "not inverted": "r²SCAN"}, "range_of_λ_among_the_hybrids_as_percent_of_its_mean": 11}, "atoms_in_HSE06": {"orbital_that_takes_the_carrier": "By Löwdin's projections at x = 0.5 and one k-point, which can make like atoms differ, it has 57% on N1 (mostly p) and 17% on O1 (mostly p), and 1% on the half of the atoms that is furthest from the defect.", "bonds_and_near_distances_that_change_most_Å_from_+2_to_+1": ["In3–N1 3.040 → 2.392", "In1–N1 2.547 → 2.368", "O1–N1 1.349 → 1.513", "In3–O9 2.129 → 2.288", "O1–In4 2.346 → 2.222", "In1–O10 2.173 → 2.240"], "columns": "atom | place at x = 0, in Å from the defect's middle | move to x = 1, in Å | moments at x = 0 and 1, in μB | Bader charges likewise", "nearest_atoms": ["Ga1 | -1.29 0.30 -0.45 | 0.18 -0.03 0.03 | 0.03 0.00 | 1.92 1.93", "N1 | 0.61 0.32 -0.16 | 0.14 -0.35 0.07 | 0.63 0.00 | -0.51 -0.93", "O1 | 0.99 1.09 -1.20 | 0.07 -0.14 0.00 | 0.23 0.00 | -0.83 -0.94", "O2 | -2.01 -1.05 0.69 | 0.00 0.00 0.01 | 0.00 0.00 | -1.32 -1.32", "O3 | -1.96 1.68 -1.62 | 0.07 -0.03 0.02 | 0.00 0.00 | -1.31 -1.31", "O4 | -1.66 -0.95 -1.99 | 0.01 -0.02 0.00 | 0.00 0.00 | -1.32 -1.31", "O5 | -1.71 1.63 1.05 | 0.04 -0.01 0.00 | 0.02 0.00 | -1.31 -1.32", "In1 | 2.02 0.44 1.96 | -0.06 0.01 -0.07 | 0.01 0.00 | 1.94 1.92", "In2 | -0.60 -1.91 2.12 | -0.01 0.00 0.00 | 0.00 0.00 | 1.93 1.93", "In3 | 2.16 -2.29 -0.26 | -0.18 0.22 0.01 | 0.02 0.00 | 1.94 1.92", "O6 | 0.62 -3.18 0.99 | -0.04 -0.03 0.02 | 0.01 0.00 | -1.30 -1.30", "O7 | 1.02 -1.03 3.21 | -0.01 -0.01 0.01 | 0.00 0.00 | -1.30 -1.30", "O8 | 3.33 -0.99 1.01 | 0.05 0.04 0.01 | 0.00 0.00 | -1.30 -1.30", "In4 | 2.13 0.32 -3.10 | -0.03 -0.02 0.05 | 0.02 0.00 | 1.98 1.98", "O9 | 3.39 -3.79 0.62 | -0.05 0.07 -0.04 | 0.00 0.00 | -1.31 -1.31", "O10 | 3.35 1.32 3.43 | -0.01 -0.01 -0.01 | 0.00 0.00 | -1.31 -1.31"]}, "curves_in_HSE06": {"columns": "x | Q in u½Å | the cell's energy in eV above its own minimum, of Ga_In–N_O(+2) | of Ga_In–N_O(+1). Brackets mark a point that the curve leaves out, as one charge's electrons are changing their state there or before it, and a dash one that wasn't obtained.", "points": ["-1.38 | -6.00 | 2.455 | –", "-1.02 | -4.42 | 1.401 | (2.806)", "-0.68 | -2.93 | 0.607 | (2.216)", "-0.34 | -1.45 | 0.147 | (1.700)", "0.00 | 0.00 | 0.000 | (1.163)", "0.25 | 1.08 | 0.078 | 0.715", "0.50 | 2.17 | 0.308 | 0.339", "0.75 | 3.25 | 0.682 | 0.092", "1.00 | 4.33 | 1.195 | 0.000", "1.32 | 5.70 | 2.047 | 0.191", "1.54 | 6.68 | (2.828) | 0.655", "1.75 | 7.58 | – | 1.469", "1.93 | 8.38 | – | 2.683"]}, "host_crystal": {"primitive_cell_Å": ["5.0785 5.0785 5.0785", "5.0785 -5.0785 -5.0785", "-5.0785 5.0785 -5.0785"], "supercell_matrix": [[-1, 1, 0], [-1, -1, -2], [-1, -2, -1]], "nearest_image_Å": 14.4, "means_over_directions_in_r²SCAN": {"optical_permittivity": 4.31, "static_permittivity": 10.5, "mean_longitudinal_optical_phonon_meV": 70}, "masses_of_one_band_and_valley_in_HSE06": {"electron": {"density_of_states": 0.22, "harmonic_mean": 0.22}, "hole": {"density_of_states": 5.0, "harmonic_mean": 4.4}}}, "notes_on_the_results": {"notes_with_values_in_HSE06_unless_they_name_another_method": ["In Ga_In–N_O(+2), N has left its site.", "At the other charge's structure Ga_In–N_O(+1) has a lower electronic state than the one whose values are given: by 0.33 eV in HSE06 (net spin 0 μB), 0.33 eV in DD-r²SCAN (net spin 0 μB), 0.24 eV in HISS (net spin 2 μB) and 0.18 eV in r²SCAN (net spin 0.3 μB).", "In HSE06 the curves leave out one or more points at or between the minima, from where the energy or slope breaks from their trend, so barriers beyond that are less sure."]}, "run_times": ["HSE06 relaxation and search for lower electronic states in our DFT code, 3 runs (160 atoms): 25 to 35 s each on one H100.", "HSE06 in our DFT code: both charges' relaxations, the points of both curves, and the searches for lower electronic states (160 atoms): 232 s on one H100.", "HSE06 relaxation of the perfect supercell, and band edges in the primitive cell, in our DFT code (160 atoms): 18 s on one H200.", "HSE06 electron–phonon couplings with the band edges in our DFT code (160 atoms): 231 s on one H100.", "DD-r²SCAN in our DFT code: both charges' relaxations, the points of both curves, and the searches for lower electronic states (160 atoms): 329 s on one H100.", "DD-r²SCAN relaxation of the perfect supercell, and band edges in the primitive cell, in our DFT code (160 atoms): 17 s on one H100.", "HISS in our DFT code: both charges' relaxations, the points of both curves, and the searches for lower electronic states (160 atoms): 316 s on one H100.", "HISS relaxation of the perfect supercell, and band edges in the primitive cell, in our DFT code (160 atoms): 38 s on one H200.", "r²SCAN in our DFT code: both charges' relaxations, the points of both curves, and the searches for lower electronic states (160 atoms): 1,215 s on 32 vCPUs (AMD EPYC 9755).", "r²SCAN relaxation of the perfect supercell, and band edges in the primitive cell, in our DFT code (160 atoms): 28 s on 32 vCPUs (AMD EPYC)."]}